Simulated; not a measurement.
{"material": "amorphous SiO₂/largely crystalline HfO₂ with an oxide layer of B", "family": "dipole layers between amorphous silica and largely crystalline hafnia", "design": {"dopant": "B", "codopant": null, "share": 50}, "added_cations_1e14_per_cm2": {"B": 7.26}, "method": "Learned potentials made this structure. NEP89 quenched the two films, and PET-MAD relaxed them, and then, with every mass set to 25 u, melted the middle of the stack at 5000 K, held it at 3200 K for 4.5 ps, cooled it to 1400 K in 9 ps and then to 100 K, and relaxed it. r²SCAN at 500 eV (PAW, Γ point, dipole correction) then relaxed it for up to 12 steps, towards 0.12 eV/Å. Atoms tagged 0 stayed where the potentials put them, and those tagged 2 moved as one body. A threshold shift is the vacuum step of a blank, which is the same stack with a layer of HfO₂, less this stack's.", "check_against_measurements": "This method missed its check: for six elements, differences between mean shifts were 0.32 V off, where 0.25 was allowed and predicting no change gives 0.44. That supports a large change's direction, and not its size. The other quantities are unchecked. No measured shift was compared for B.", "limits": "There is no silicon channel, gate metal or fixed charge, and the layer was put at the interface by hand. The potentials have no explicit long-range electrostatics. PET-MAD's energies favour large dipoles more than r²SCAN's do, so it probably exaggerates differences between layers. The slab's free faces can set its gap.", "note": "This is one small glass. Its step scatters by about 0.8 V from glass to glass, so only the mean of many is a prediction. A state's shares are as the DFT code divides it among the atoms, and another division would give other shares.", "caution": "Some of these results are doubtful; see the notes after them.", "zero_of_the_shifts": "The blank only adds HfO₂ to HfO₂, which should shift nothing, yet its vacuum step lies 0.26 ± 0.05 V from that of the stack with no layer, for an unknown cause. So the zero of these shifts is unsure by about that much, and those from the blank were mostly more negative than the measured ones. This layer's mean shift is negative from the blank and positive from the stack with no layer, so the calculation doesn't show which way it moves a threshold.", "threshold_shift_of_all_cells_V": {"mean": -0.07, "standard_error": 0.08, "cells": 127, "mean_from_the_stack_with_no_layer": 0.189}, "r2SCAN": {"vacuum_step_hafnia_less_silica_eV": -0.604, "slab_gap_eV": 4.487, "highest_filled_state_shares": {"O": 0.95, "Si": 0.0, "Hf": 0.04, "B": 0.02}, "lowest_empty_state_shares": {"O": 0.41, "Si": 0.0, "Hf": 0.59, "B": 0.0}, "threshold_shift_V": -0.192, "largest_force_left_eV_per_angstrom": 0.084, "dopants": {"B": {"effective_coordination_number": 2.95, "oxygen_bond_angstrom": 1.37, "share_of_its_oxygens_on_Si": 0.1, "share_of_its_oxygens_on_Hf": 0.81}}, "Si_O_Si_bridges": 47, "oxygens_on_one_Si": 2, "O_O_bonds": 0}, "structure_from_the_learned_potentials": {"cell_angstrom": [10.5, 10.5, 29.0], "elements": "O Si O O Si O O O Si O O O Si Si O O Si O O Si Si Si O O O O O O O Si Si O O Si O Si Si O Si O O O O O O O Si O O Si O Si O Si O Si O O O Si O O O Si O O Si Si O O O O O O Hf O O Hf O Hf O Hf O O Hf O O O O O O Hf O O Hf Hf O O Hf O Hf O O O O O O Hf Hf Hf O Hf O Hf Hf O Hf O O O O Hf O O O Hf Hf O O Hf O O O Hf O O Hf O O O Hf O O O B B B O O O B B O B O O O B O B O O O O", "tags": "11101001111001111000000001101101110011010000100011111010011010010000101122212222121121212211212111112211211111222112112211221221122212111222122111111111111111111111", "positions_angstrom": [[0.441, 8.496, 12.579], [9.752, 9.533, 12.187], [6.003, 6.22, 9.246], [5.727, 4.44, 7.52], [4.394, 7.428, 11.88], [9.86, 3.636, 6.12], [4.069, 10.345, 7.859], [7.553, 7.934, 10.663], [0.7, 1.682, 12.006], [6.845, 3.904, 9.904], [5.679, 8.175, 12.598], [3.89, 1.062, 5.516], [5.192, 7.603, 6.304], [6.162, 1.267, 11.078], [0.949, 4.695, 10.164], [3.235, 5.726, 9.278], [1.644, 5.988, 9.429], [2.062, 2.992, 5.869], [9.553, 6.292, 6.278], [6.739, 4.906, 8.678], [4.602, 10.347, 6.314], [10.162, 10.208, 6.746], [0.714, 2.523, 8.056], [4.682, 3.587, 5.432], [3.867, 2.398, 7.775], [8.314, 9.122, 12.86], [2.294, 1.632, 12.433], [0.279, 1.008, 5.949], [8.964, 2.353, 9.442], [8.52, 8.668, 9.576], [3.622, 2.554, 6.155], [1.347, 7.26, 10.405], [4.856, 1.6, 12.024], [6.995, 8.82, 11.919], [6.201, 0.14, 6.481], [4.479, 6.776, 9.148], [1.33, 7.258, 12.032], [0.68, 1.448, 10.423], [4.22, 1.172, 8.801], [3.274, 0.777, 10.101], [7.399, 4.626, 5.544], [4.439, 8.884, 5.606], [8.222, 4.952, 7.991], [5.248, 6.187, 5.51], [5.663, 1.444, 9.525], [1.017, 6.368, 7.986], [5.783, 4.693, 5.928], [9.318, 7.638, 8.614], [3.135, 8.308, 16.936], [0.121, 4.576, 11.571], [3.529, 9.897, 12.574], [3.49, 0.765, 11.701], [10.286, 0.518, 12.654], [8.778, 4.847, 6.445], [6.523, 10.236, 11.307], [7.301, 9.563, 6.984], [8.658, 9.953, 6.205], [0.543, 5.869, 12.456], [2.873, 7.34, 12.529], [10.303, 7.266, 7.37], [7.439, 2.15, 11.542], [10.142, 0.188, 8.3], [4.367, 7.405, 7.675], [8.143, 3.223, 10.541], [7.586, 9.566, 8.586], [0.325, 8.695, 6.716], [10.347, 1.604, 9.068], [0.586, 2.57, 6.441], [9.038, 4.393, 11.215], [6.732, 8.081, 6.581], [9.513, 9.527, 10.566], [4.311, 7.9, 10.318], [8.786, 9.362, 21.553], [5.287, 6.639, 21.753], [1.787, 8.113, 23.138], [5.534, 7.546, 18.372], [3.528, 1.717, 23.562], [0.033, 0.277, 22.032], [5.28, 4.11, 21.556], [0.033, 5.526, 22.039], [5.436, 5.56, 14.058], [5.289, 8.112, 23.143], [5.188, 5.127, 17.891], [3.543, 0.668, 14.611], [7.034, 0.275, 22.04], [3.826, 8.784, 14.637], [7.032, 1.715, 23.567], [8.082, 9.914, 17.37], [0.037, 9.408, 23.506], [1.784, 6.638, 21.75], [4.984, 2.504, 17.493], [8.568, 3.555, 19.448], [1.783, 1.389, 21.746], [4.346, 6.761, 15.81], [8.781, 2.862, 23.143], [1.696, 9.079, 19.341], [3.564, 0.032, 19.945], [3.446, 8.053, 19.633], [6.958, 1.048, 18.014], [3.497, 5.329, 19.888], [1.781, 2.861, 23.14], [7.04, 9.408, 23.516], [1.883, 2.592, 17.582], [1.498, 7.096, 18.503], [3.536, 6.969, 23.562], [10.225, 9.24, 17.799], [2.369, 4.84, 17.518], [5.218, 3.91, 19.439], [0.248, 1.293, 18.196], [3.67, 6.631, 18.084], [0.033, 1.714, 23.563], [3.534, 5.526, 22.037], [8.786, 6.639, 21.752], [3.564, 1.201, 18.293], [1.862, 4.019, 19.426], [8.783, 1.392, 21.75], [3.48, 2.674, 14.213], [0.029, 7.908, 20.035], [3.539, 9.411, 23.514], [0.038, 6.966, 23.567], [5.105, 3.012, 15.167], [8.852, 9.09, 19.375], [5.292, 9.36, 21.557], [5.284, 1.388, 21.753], [6.939, 5.105, 19.911], [8.788, 8.113, 23.14], [7.034, 5.524, 22.041], [0.276, 5.511, 19.837], [2.242, 3.565, 15.441], [3.534, 0.275, 22.036], [7.024, 4.157, 23.517], [1.79, 9.36, 21.553], [0.144, 2.983, 19.45], [5.281, 2.863, 23.142], [7.044, 10.176, 19.832], [0.124, 0.076, 19.906], [5.175, 9.135, 19.473], [8.775, 4.112, 21.559], [7.038, 6.965, 23.568], [1.781, 4.11, 21.556], [7.069, 6.088, 17.885], [0.026, 4.157, 23.513], [3.53, 4.16, 23.514], [6.718, 2.546, 19.474], [0.541, 6.786, 19.412], [5.71, 2.546, 16.264], [9.421, 10.053, 17.003], [4.842, 5.875, 11.816], [3.474, 2.726, 19.635], [3.87, 4.1, 12.946], [2.172, 3.718, 16.762], [3.751, 8.047, 15.782], [8.129, 7.434, 18.862], [5.55, 6.216, 15.238], [6.936, 2.006, 16.283], [8.792, 1.675, 18.588], [9.972, 0.647, 16.435], [4.707, 5.148, 12.974], [1.939, 0.104, 17.984], [3.615, 9.969, 14.009], [5.156, 10.46, 17.938], [8.454, 4.609, 17.856], [0.377, 3.204, 12.418], [6.694, 6.334, 15.917]]}, "structure_after_r2SCAN": {"cell_angstrom": [10.5, 10.5, 29.0], "elements": "O Si O O Si O O O Si O O O Si Si O O Si O O Si Si Si O O O O O O O Si Si O O Si O Si Si O Si O O O O O O O Si O O Si O Si O Si O Si O O O Si O O O Si O O Si Si O O O O O O Hf O O Hf O Hf O Hf O O Hf O O O O O O Hf O O Hf Hf O O Hf O Hf O O O O O O Hf Hf Hf O Hf O Hf Hf O Hf O O O O Hf O O O Hf Hf O O Hf O O O Hf O O Hf O O O Hf O O O B B B O O O B B O B O O O B O B O O O O", "tags": "11101001111001111000000001101101110011010000100011111010011010010000101122212222121121212211212111112211211111222112112211221221122212111222122111111111111111111111", "positions_angstrom": [[0.442, 8.482, 12.565], [9.744, 9.513, 12.186], [6.004, 6.221, 9.237], [5.727, 4.44, 7.52], [4.383, 7.374, 11.882], [9.86, 3.636, 6.12], [4.069, 10.345, 7.859], [7.56, 7.902, 10.648], [0.713, 1.641, 12.004], [6.854, 3.904, 9.903], [5.696, 8.089, 12.59], [3.89, 1.062, 5.516], [5.192, 7.603, 6.304], [6.153, 1.218, 11.083], [0.945, 4.687, 10.152], [3.234, 5.724, 9.265], [1.643, 5.982, 9.429], [2.062, 2.992, 5.869], [9.553, 6.292, 6.278], [6.739, 4.906, 8.678], [4.602, 10.347, 6.314], [10.162, 10.208, 6.746], [0.714, 2.523, 8.056], [4.682, 3.587, 5.432], [3.867, 2.398, 7.775], [8.306, 9.093, 12.848], [2.292, 1.483, 12.45], [0.279, 1.008, 5.949], [8.956, 2.336, 9.437], [8.518, 8.662, 9.574], [3.622, 2.554, 6.155], [1.343, 7.251, 10.404], [4.847, 1.518, 12.046], [6.991, 8.77, 11.91], [6.201, 0.14, 6.481], [4.479, 6.776, 9.148], [1.32, 7.23, 12.031], [0.687, 1.433, 10.417], [4.22, 1.172, 8.801], [3.288, 0.73, 10.104], [7.399, 4.626, 5.544], [4.439, 8.884, 5.606], [8.222, 4.952, 7.991], [5.248, 6.187, 5.51], [5.657, 1.438, 9.532], [1.017, 6.368, 7.986], [5.783, 4.693, 5.928], [9.318, 7.638, 8.614], [3.085, 7.9, 16.852], [0.134, 4.544, 11.57], [3.581, 9.771, 12.565], [3.5, 0.649, 11.705], [10.259, 0.505, 12.642], [8.778, 4.847, 6.445], [6.5, 10.179, 11.288], [7.301, 9.563, 6.984], [8.658, 9.953, 6.205], [0.531, 5.846, 12.45], [2.862, 7.28, 12.526], [10.303, 7.266, 7.37], [7.422, 2.111, 11.528], [10.142, 0.188, 8.3], [4.367, 7.405, 7.675], [8.135, 3.195, 10.546], [7.586, 9.566, 8.586], [0.325, 8.695, 6.716], [10.347, 1.604, 9.068], [0.586, 2.57, 6.441], [9.053, 4.333, 11.235], [6.732, 8.081, 6.581], [9.506, 9.52, 10.564], [4.309, 7.883, 10.329], [8.732, 8.926, 21.519], [5.233, 6.203, 21.718], [1.734, 7.678, 23.104], [5.49, 7.144, 18.352], [3.475, 1.282, 23.528], [-0.02, -0.159, 21.998], [5.226, 3.674, 21.522], [-0.02, 5.09, 22.005], [5.616, 5.398, 13.941], [5.235, 7.677, 23.109], [5.154, 4.737, 17.844], [3.682, 0.517, 14.601], [6.981, -0.161, 22.005], [3.869, 8.616, 14.644], [6.979, 1.279, 23.533], [8.018, 9.502, 17.312], [-0.017, 8.973, 23.471], [1.731, 6.203, 21.716], [4.892, 2.141, 17.465], [8.508, 3.121, 19.422], [1.729, 0.954, 21.712], [4.435, 6.504, 15.685], [8.727, 2.426, 23.109], [1.644, 8.67, 19.315], [3.514, -0.376, 19.905], [3.402, 7.652, 19.577], [6.905, 0.637, 17.95], [3.449, 4.916, 19.844], [1.727, 2.425, 23.105], [6.986, 8.973, 23.481], [1.814, 2.201, 17.511], [1.46, 6.691, 18.475], [3.482, 6.533, 23.528], [10.168, 8.844, 17.756], [2.343, 4.443, 17.481], [5.152, 3.51, 19.397], [0.188, 0.877, 18.136], [3.63, 6.239, 18.035], [-0.021, 1.278, 23.529], [3.481, 5.09, 22.003], [8.732, 6.204, 21.717], [3.504, 0.798, 18.257], [1.8, 3.609, 19.389], [8.73, 0.956, 21.716], [3.552, 2.526, 14.181], [-0.02, 7.496, 20.0], [3.485, 8.976, 23.48], [-0.016, 6.531, 23.532], [5.1, 2.92, 15.228], [8.808, 8.694, 19.354], [5.238, 8.924, 21.523], [5.231, 0.952, 21.719], [6.88, 4.681, 19.878], [8.734, 7.677, 23.106], [6.98, 5.089, 22.006], [0.233, 5.099, 19.802], [2.187, 3.222, 15.383], [3.48, -0.16, 22.002], [6.97, 3.722, 23.483], [1.737, 8.924, 21.518], [0.09, 2.559, 19.404], [5.227, 2.427, 23.108], [6.991, 9.76, 19.796], [0.07, -0.342, 19.867], [5.129, 8.737, 19.44], [8.721, 3.676, 21.525], [6.984, 6.529, 23.534], [1.727, 3.674, 21.522], [7.048, 5.685, 17.885], [-0.028, 3.721, 23.479], [3.476, 3.724, 23.48], [6.649, 2.124, 19.415], [0.498, 6.376, 19.378], [5.652, 2.272, 16.272], [9.36, 9.641, 16.954], [4.801, 5.814, 11.784], [3.402, 2.315, 19.599], [3.913, 4.006, 12.955], [2.126, 3.335, 16.714], [3.781, 7.756, 15.718], [8.085, 7.032, 18.869], [5.656, 5.969, 15.172], [6.845, 1.658, 16.249], [8.735, 1.242, 18.556], [9.907, 0.238, 16.376], [4.768, 5.043, 12.926], [1.89, -0.299, 17.952], [3.698, 9.81, 14.013], [5.101, 10.069, 17.904], [8.404, 4.182, 17.838], [0.459, 3.179, 12.399], [6.759, 6.02, 15.927]]}, "notes_on_the_results": {"known_limit": "The melt's height was fixed by an assumed volume for each oxide, mostly near its crystal's, so the added thickness largely repeats that input, and says little about which volumes suit a glass. Also, the blank's own HfO₂ opens about two Si–O–Si bridges a cell, and leaves about four more oxygens on one Si, so a gain in bridges against the blank needn't mean that a layer makes any. "}, "run_times": ["melt and quench of 2 cells with the learned potential PET-MAD, 64 runs (164 atoms): 2,351 to 4,803 s each on 4 vCPUs (AMD EPYC, Intel Xeon).", "r²SCAN relaxation, 128 runs (164 atoms): 96 to 655 s each on 16 vCPUs (AMD EPYC, Intel Xeon).", "HSE06 single point, 4 runs (164 atoms): 414 to 902 s each on 16 vCPUs (AMD EPYC, Intel Xeon)."]}